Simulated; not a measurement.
{"formula": "Ba2Mg3Au2", "space_group": "C2/m", "property": "relaxed structure and formation energy", "method": {"name": "r²SCAN", "program": "dft", "known_error": "On alloys and other crystals with few anions or none in our tests, it missed measured formation enthalpies by 0.05 eV per atom and volumes by 1.5% on average. Its competing phases and elements may have used any of our builds. Put on one zero, their energies agreed within 0.13 meV per atom in nine of ten, but about one magnetic run in fifty ended in another state."}, "notes": ["A learned potential took the relaxation's first steps, and DFT finished it. No distortion of lower symmetry was looked for, except any that an order of spins or orbitals brings, so the crystal may be unstable against one.", "The values with spin–orbit coupling rest on a further run, with no atom moved. All the others leave it out.", "The hull is built from a list of measured and predicted phases of these elements, in the same method. Most of those were relaxed by a learned potential and then loosely by DFT, which in a few left the potential's cell as it was.", "In our tests the cohesive energies of 22 transition metals missed by 0.4 eV per atom on average, and a compound carries its elements' errors in proportion.", "The states at the Fermi level are averaged over about 0.1 eV.", "A label such as Mg1 counts that element's sites, in the structure's order.", "The formation energy is relative to bcc Ba, hcp Mg and fcc Au.", "Our list of phases has no other structure of this formula, so none was compared."], "values": {"formation_energy_eV_per_atom": -0.5, "energy_above_hull_meV_per_atom": 26, "cohesive_energy_eV_per_atom": 2.79, "band_gap_eV": 0.0, "states_at_fermi_level_per_eV_per_atom": 0.63, "unenhanced_sommerfeld_coefficient_mJ_per_K2_per_mol_of_atoms": 1.49, "density_g_per_cm3": 6.11, "volume_Å3_per_atom": 28.8, "magnetic_order": "none", "formation_energy_with_spin_orbit_eV_per_atom": -0.509, "band_gap_with_spin_orbit_eV": 0.0, "states_at_fermi_level_with_spin_orbit_per_eV_per_atom": 0.63, "dimensions_of_bonding": 3, "is_polar": false, "nearest_neighbours_Å": {"Mg–Au": 2.81, "Ba–Au": 3.39}, "neighbours": {"Ba": "4 Au (1 at 3.39, 2 at 3.46 and 1 at 3.73 Å), 8 Mg at 3.69 to 3.89 Å and 3 Ba (2 at 4.18 and 1 at 4.23 Å)", "Mg1": "4 Au at 2.90 Å, 2 Mg at 3.19 Å and 6 Ba (4 at 3.78 and 2 at 3.89 Å)", "Mg2": "3 Au (2 at 2.81 and 1 at 2.86 Å), 3 Mg (2 at 3.10 and 1 at 3.19 Å) and 5 Ba (1 at 3.69, 2 at 3.75 and 2 at 3.78 Å)", "Au": "5 Mg (2 at 2.81, 1 at 2.86 and 2 at 2.90 Å), 4 Ba (1 at 3.39, 2 at 3.46 and 1 at 3.73 Å) and 1 Au at 3.71 Å"}, "lowest_mixture_of_other_formulas": [{"formula": "BaMg2Au", "space_group": "Cmcm", "share_of_atoms": 0.857, "formation_energy_eV_per_atom": -0.483, "structure_is_from": "OQMD"}, {"formula": "BaAu", "space_group": "Pnma", "share_of_atoms": 0.143, "formation_energy_eV_per_atom": -0.789, "structure_is_from": "the Materials Project"}], "energy_above_that_mixture_meV_per_atom": 26}, "structure": {"cell": {"a": 12.066, "b": 4.471, "c": 8.448, "beta": 117.8}, "sites": [["Ba", "4i", 0.3644, 0, 0.2268], ["Mg", "2a", 0, 0, 0], ["Mg", "4i", 0.1498, 0, 0.4267], ["Au", "4i", 0.357, 0, 0.78]], "relaxed_in": "r²SCAN", "before_relaxation": {"source": "a calculated one from the Alexandria database", "space_group": "C2/m", "cell": {"a": 12.111, "b": 4.486, "c": 8.499, "beta": 117.42}, "sites": [["Ba", "4i", 0.3643, 0, 0.2265], ["Mg", "2a", 0, 0, 0], ["Mg", "4i", 0.147, 0, 0.4286], ["Au", "4i", 0.3559, 0, 0.779]]}}, "notes_on_the_results": {"notes": ["The relaxed crystal is itself among the listed phases, one from Alexandria.", "No lower state came from starting with parallel or opposed spins."]}, "run_times": {"relaxation_and_ground_state": ["The learned potential PET-MAD, first guess at the structure, which DFT may not use (7 atoms): 10 s on 4 vCPUs (AMD EPYC).", "r²SCAN single point, 7 runs (7 atoms): from 9 s (192 k-points, light settings) to 38 s (192 k-points, spin-polarised, light settings) on 4 vCPUs (AMD EPYC), summing to 2.2 min.", "r²SCAN single point, 5 runs: from 10 s (7 atoms, 450 k-points) to 59 s (14 atoms, 96 k-points, spin-polarised, light settings) on 16 vCPUs (AMD EPYC), summing to 2.0 min.", "r²SCAN relaxation, 2 runs (7 atoms): 10 s (192 k-points, 6 steps) and 15 s (450 k-points, 4 steps) on 16 vCPUs (AMD EPYC).", "r²SCAN single point with band energies (7 atoms, 240 k-points, bands at 314 k-points): 13 s on 16 vCPUs (AMD EPYC).", "r²SCAN single point with density of states (7 atoms, 108 k-points, 864-point k-mesh for the density of states): 9 s on 16 vCPUs (AMD EPYC).", "r²SCAN+SOC single point with density of states (7 atoms, 108 k-points, 864-point k-mesh for the density of states): 27 s on 16 vCPUs (AMD EPYC).", "Together these used 61 vCPU-minutes."]}}